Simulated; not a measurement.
{"formula": "La4CAs", "space_group": "C2/c", "property": "electric field gradients and quadrupole couplings", "method": {"name": "r²SCAN", "program": "dft", "known_error": "In our tests on 74 crystals, none a known magnet or with a U, 83 quadrupole couplings lay typically 10% from the measured ones, but small ones can be far off, and in four salts with nearly degenerate d orbitals Fe's Mössbauer splittings were mostly 1.6 to 3 times too large."}, "notes": ["The gradients are for atoms at rest. Vzz is the tensor's principal value of largest size. A coupling is the size of eQVzz/h, for the isotope's tabulated quadrupole moment Q (Stone, IAEA, INDC(NDS)-0833, 2021). A site's number counts its element's sites in the structure's order.", "The gradients are those of the magnetic state, whose order, uneven filling of the orbitals or slight distortion can give a site a gradient or an asymmetry that the structure's symmetry forbids. Where it makes a site's atoms differ, the largest is given. An NQR line leaves out the hyperfine field of that order, which would split it."], "caution": "Some of these results are doubtful; see the notes after them.", "values": {"sites": {"La1": {"Vzz_1e21_V_per_m2": -12.5, "asymmetry": 0.89, "isotope": "139La", "quadrupole_coupling_size_MHz": 62.1, "highest_NQR_line_MHz": 12.2}, "La2": {"Vzz_1e21_V_per_m2": -11.5, "asymmetry": 0.7, "isotope": "139La", "quadrupole_coupling_size_MHz": 57.5, "highest_NQR_line_MHz": 11.7}, "C": {"Vzz_1e21_V_per_m2": -0.56, "asymmetry": 0.6}, "As": {"Vzz_1e21_V_per_m2": -2.89, "asymmetry": 0.87, "Vzz_axis": "at 26° to its shortest bond (to La)", "isotope": "75As", "quadrupole_coupling_size_MHz": 21.7, "highest_NQR_line_MHz": 12.1}}}, "structure": {"cell": {"a": 8.527, "b": 14.848, "c": 6.655, "beta": 123.52}, "sites": [["La", "8f", 0.1342, 0.2004, 0.141], ["La", "8f", 0.2317, 0.0465, 0.7102], ["C", "4e", 0, 0.0709, 0.25], ["As", "4e", 0, 0.6159, 0.25]], "relaxed_in": "r²SCAN", "starting_structure": "a calculated one from the Alexandria database"}, "ground_state": {"method": "r²SCAN", "program": "dft", "energy_above_hull_meV_per_atom": 89, "magnetic_order": "ferromagnetic", "kind_of_order_is_decided_in_this_method": false}, "notes_on_the_results": {"notes": ["By Löwdin's projections, As's p orbital along the axis of Vzz holds 1.28 electrons, and the two across it 1.32 each on average. These counts move charge from anions to cations, so they compare only between sites with like neighbours, and to about 0.03 electron. In our tests an imbalance of under 0.2 electron followed the gradient poorly.", "At La1, La2 and C, a coarser mesh of k-points may change the gradient by up to a quarter, or by 0.04 × 10²¹ V/m² where it is small.", "Where the asymmetry is near 1, Vzz's sign and axis say little.", "The remaining notes are on the crystal's structure and ground state.", "The magnetic order is undecided, since a rougher run with opposed spins, which are slight within the atomic spheres, ended near or below parallel spins and wasn't followed up. DFT often gives a metal weak moments that the real one lacks, so this one's may not be real."]}, "run_times": {"this_property": ["r²SCAN single point with electric field gradients, 2 runs (12 atoms, spin-polarised): 1.8 min (288 k-points) and 2.2 min (576 k-points) on 16 vCPUs (Intel Xeon).", "r²SCAN single point (12 atoms, 288 k-points, spin-polarised): 1.9 min on 16 vCPUs (Intel Xeon).", "Together these used 95 vCPU-minutes."]}}